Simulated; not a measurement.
{"formula": "KPbBr3", "space_group": "R3c", "property": "effective masses", "method": {"name": "r²SCAN+rVV10 without spin–orbit coupling or phonons, as the bare bands' conductivity masses, averaged over each edge's carriers at 300 K", "program": "The DFT code and BoltzTraP2 26.3.1", "known_error": "Without spin–orbit coupling, masses in compounds of Tl, Pb, Bi, Po or At can be far off, and in our tests on two lead chalcogenides were about four times the measured ones or more."}, "notes": ["A carrier's mass is the harmonic mean over directions.", "The distance to the next band is the least at one k-point, among the states within 0.1 eV of the edge.", "Spin–orbit coupling on its heavy atoms can change the masses markedly.", "The remaining notes are on the crystal's structure and ground state.", "Without spin–orbit coupling, the gap in r²SCAN+rVV10 of a halide of Tl or Pb is typically about 10% too narrow.", "With spin–orbit coupling a gap in r²SCAN+rVV10 is usually too narrow, so it needn't be nearer the real one than the gap without."], "caution": "The crystal's structure or ground state is in some doubt; see the notes after the results.", "structure": {"cell": {"a": 8.018, "c": 20.075}, "sites": [["K", "6a", 0, 0, 0], ["Pb", "6a", 0, 0, 0.2128], ["Br", "18b", 0.0617, 0.3541, 0.2856]], "relaxed_in": "r²SCAN+rVV10", "starting_structure": "a calculated one from the Alexandria database"}, "values": {"electron_mass_mₑ": 0.89, "electron_masses_by_direction_mₑ": {"in the ab plane": 1.0, "along c": 0.71}, "electron_density_of_states_mass_mₑ": 2.6, "effective_density_of_conduction_states_at_300_K_per_cm3": 1.1e+20, "conduction_bottom_at": "Γ", "distance_to_the_next_conduction_band_eV": 0.0, "hole_mass_mₑ": 0.48, "hole_masses_by_direction_mₑ": {"in the ab plane": 0.46, "along c": 0.52}, "hole_density_of_states_mass_mₑ": 0.45, "effective_density_of_valence_states_at_300_K_per_cm3": 7.7e+18, "valence_top_at": "Γ", "distance_to_the_next_valence_band_eV": 0.96}, "ground_state": {"method": "r²SCAN+rVV10", "program": "dft", "energy_above_hull_meV_per_atom": 41, "magnetic_order": "none"}, "notes_on_the_results": {"notes": ["Two bands meet at the conduction bottom, to within 5 meV.", "The remaining notes are on the crystal's structure and ground state.", "Another structure of this formula, one built by analogy in space group Pnma, lies 38 meV per atom below the crystal."]}, "run_times": {"this_property": ["r²SCAN+rVV10 single point with band energies, 2 runs (10 atoms, 3×3×3 k-mesh): 11 s (bands at 1 k-point) and 19 s (bands at 19 k-points) on 4 vCPUs (Intel Xeon).", "r²SCAN+rVV10 single point with band energies, 5 runs (10 atoms, 3×3×3 k-mesh): from 8 s (bands at 120 k-points) to 39 s (bands at 320 k-points) on 16 vCPUs, summing to 1.8 min.", "BoltzTraP2, band interpolation and Boltzmann transport (10 atoms, 4 bands, 643 irreducible k-points): 13 s on 4 vCPUs (AMD EPYC).", "Together these used 32 vCPU-minutes."]}}